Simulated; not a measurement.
{"formula": "Fe3Si", "space_group": "Pm-3m", "property": "magnetic moments under pressure", "method": {"name": "r²SCAN, from cells of slightly less and more volume with the shape and atoms relaxed, at 0 K", "program": "dft", "known_error": "In our tests of r²SCAN on three strongly magnetic metals, the net moment's fall with pressure was within 12% of the measured one in two of them, but three times too small in YFe₂, and in 29 crystals whose d ln m/d ln V was 1 or more, another meta-GGA found no magnetic order in half, and typically differed by a factor of two in the rest."}, "notes": ["The remaining notes are on the crystal's structure and ground state.", "r²SCAN puts the magnetic metals Cr, Fe and Co too low in energy beside many of their compounds, so one that has been made can seem unstable, most of all where that element is among its competing phases.", "r²SCAN can give a metal moments that are too large, or that the real one lacks, and can choose the wrong order."], "values": {"log_moment_slope_with_log_volume": 0.76, "hydrostatic_bulk_modulus_GPa": 174}, "structure": {"cell": {"a": 3.597}, "sites": [["Fe", "3c", 0, 0.5, 0.5], ["Si", "1a", 0, 0, 0]], "relaxed_in": "r²SCAN", "starting_structure": "a calculated one from the Open Quantum Materials Database"}, "ground_state": {"method": "r²SCAN", "program": "dft", "energy_above_hull_meV_per_atom": 14, "magnetic_order": "ferromagnetic"}, "notes_on_the_results": {"notes": ["With 2% less and more volume (steps of 0.02 in ln V), and the shape and atoms relaxed, in the same magnetic order, the pressure changes by +3.59 and −3.37 GPa, which is a bulk modulus of 174 GPa.", "The integral of the spin density's size, which is 2.11 μB per atom, changes by −1.61% when squeezed and by +1.45% when stretched, so d ln m/d ln V is 0.76. The net moment changes by −0.113 and +0.095 μB per formula unit.", "The remaining notes are on the crystal's structure and ground state.", "The crystal lies 14 meV per atom above another structure of this formula, one from our own calculations in space group Pm-3n."]}, "run_times": {"this_property": ["r²SCAN relaxation in a fixed cell, 3 runs (4 atoms, 4,394 k-points, spin-polarised, 1 step): 6 to 10 s each on 16 vCPUs (AMD EPYC), summing to 22 s."]}}